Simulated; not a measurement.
{"formula": "Cs2LiAsBr6", "space_group": "Fm-3m", "property": "relaxed structure and formation energy", "method": {"name": "r²SCAN+rVV10", "program": "dft"}, "notes": ["A learned potential took the relaxation's first steps, and DFT finished it. No distortion of lower symmetry was looked for, except any that an order of spins or orbitals brings, so the crystal may be unstable against one.", "The hull is built from a list of measured and predicted phases of these elements, in the same method. Most of those were relaxed by a learned potential and then loosely by DFT, which in a few left the potential's cell as it was.", "The formation energy is relative to bcc Cs, bcc Li, grey As and solid Br₂.", "Our list of phases has no other structure of this formula, so none was compared.", "The gap of a halide in r²SCAN+rVV10 is typically 25 to 35% too narrow, by our tests."], "values": {"formation_energy_eV_per_atom": -1.398, "energy_above_hull_meV_per_atom": 24, "cohesive_energy_eV_per_atom": 2.91, "band_gap_eV": 2.56, "gap_is_direct": false, "least_direct_gap_eV": 2.97, "density_g_per_cm3": 4.42, "volume_Å3_per_atom": 31.09, "magnetic_order": "none", "dimensions_of_bonding": 3, "is_polar": false, "nearest_neighbours_Å": {"As–Br": 2.65, "Li–Br": 2.73, "Cs–Br": 3.8}, "neighbours": {"Cs": "12 Br at 3.80 Å [CsBr₁₂ cuboctahedron]", "Li": "6 Br at 2.73 Å [LiBr₆ octahedron]", "As": "6 Br at 2.65 Å [AsBr₆ octahedron]", "Br": "1 As at 2.65 Å, 1 Li at 2.73 Å and 4 Cs at 3.80 Å"}, "lowest_mixture_of_other_formulas": [{"formula": "Cs3As2Br9", "space_group": "P-3m1", "share_of_atoms": 0.7, "formation_energy_eV_per_atom": -1.241, "structure_is_by_analogy": true}, {"formula": "Cs3Li2Br5", "space_group": "Imm2", "share_of_atoms": 0.167, "formation_energy_eV_per_atom": -1.931, "structure_is_from": "the Materials Project"}, {"formula": "LiBr", "space_group": "Fm-3m", "share_of_atoms": 0.133, "formation_energy_eV_per_atom": -1.736, "structure_is_from": "the Materials Project"}], "energy_above_that_mixture_meV_per_atom": 24}, "structure": {"cell": {"a": 10.753}, "sites": [["Cs", "8c", 0.25, 0.25, 0.25], ["Li", "4a", 0, 0, 0], ["As", "4b", 0.5, 0.5, 0.5], ["Br", "24e", 0.2537, 0, 0]], "relaxed_in": "r²SCAN+rVV10", "before_relaxation": {"source": "a calculated one from the Open Quantum Materials Database", "space_group": "Fm-3m", "cell": {"a": 10.954}, "sites": [["Cs", "8c", 0.25, 0.25, 0.25], ["Li", "4a", 0, 0, 0], ["As", "4b", 0.5, 0.5, 0.5], ["Br", "24e", 0.2558, 0, 0]]}}, "notes_on_the_results": {"notes": ["Through its 6 Br, Li shares corners with 6 As. Through its 6 Br, As shares corners with 6 Li. That count leaves out Cs.", "No moments survive from a start with parallel spins.", "The band gap is indirect, from X to L. The least direct gap lies at L."], "on_the_method": {"known_error": "On compounds with a large volume per atom in our tests, it missed measured formation enthalpies by 0.06 eV per atom and volumes by 1.7% on average. Its competing phases and elements may have used any of our builds. Put on one zero, their energies agreed within 0.13 meV per atom in nine of ten, but about one magnetic run in fifty ended in another state."}}, "run_times": {"relaxation_and_ground_state": ["The learned potential PET-MAD, first guess at the structure, which DFT may not use (10 atoms): 10 s on 4 vCPUs (Intel Xeon).", "r²SCAN+rVV10 single point, 2 runs (10 atoms): 8 s (5×5×5 k-mesh) and 9 s (3×3×3 k-mesh, spin-polarised) on 4 vCPUs (Intel Xeon).", "r²SCAN+rVV10 relaxation (10 atoms, 3×3×3 k-mesh, 5 steps): 11 s on 4 vCPUs (Intel Xeon).", "r²SCAN+rVV10 single point with band energies, 2 runs (10 atoms, 3×3×3 k-mesh): 7 s (bands at 6 k-points) and 12 s (bands at 22 k-points) on 4 vCPUs (Intel Xeon).", "Together these used 3.8 vCPU-minutes."]}}